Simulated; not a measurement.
{"formula": "Ca3In2Sb4", "space_group": "Pnnm", "property": "spin–orbit splittings at the band edges", "method": {"name": "r²SCAN with spin–orbit coupling", "program": "dft", "known_error": "In our tests on 11 semiconductors with no atom heavier than tellurium, r²SCAN's split-off energies were typically 5% under the measured ones (in Carrier and Wei, arXiv:cond-mat/0403409), while its gaps are usually too narrow, and its spin splittings have had only one test against measurement (Sakano et al., arXiv:1205.3005)."}, "notes": ["The bands, and so the gap, were made self-consistent with spin–orbit coupling, with no atom moved.", "The crystal has an inversion, which with time reversal keeps every level twofold, so no band's spins are split.", "Coordinates of k are in the reciprocal axes of the conventional cell.", "The remaining notes are on the crystal's structure and ground state.", "The ground state's two gaps alone don't show whether spin–orbit coupling has inverted the bands.", "With spin–orbit coupling a gap in r²SCAN+rVV10 is usually too narrow, unless the bands are inverted, so it needn't be nearer the real one than the gap without."], "caution": "Some of these results are doubtful; see the notes after them.", "values": {"r²SCAN_gap_without_the_coupling_eV": 0.25, "r²SCAN_gap_with_the_coupling_eV": 0.1, "valence_top_at": "Γ", "conduction_bottom_at": "near k = (0.4, 0, 0)", "valence_spin_splitting_meV": 0, "valence_spin_splitting_coefficient_α_eV_Å": 0, "conduction_spin_splitting_meV": 0, "conduction_spin_splitting_coefficient_α_eV_Å": 0}, "structure": {"cell": {"a": 6.951, "b": 17.062, "c": 4.649}, "sites": [["Ca", "2a", 0, 0, 0], ["Ca", "4g", 0.2825, 0.1939, 0], ["In", "4g", 0.1443, 0.41, 0], ["Sb", "4g", 0.2207, 0.8251, 0], ["Sb", "4g", 0.2601, 0.5711, 0]], "relaxed_in": "r²SCAN+rVV10", "starting_structure": "a calculated one from the Alexandria database"}, "ground_state": {"method": "r²SCAN+rVV10", "program": "dft", "energy_above_hull_meV_per_atom": 4, "magnetic_order": "none"}, "notes_on_the_results": {"notes": ["In so narrow a gap the coupling may have inverted the bands, which this calculation doesn't check.", "Without the coupling, the valence edge at Γ has three levels within 373 meV. With it, the second pair of levels there lies 192 meV lower than the first, and the third 736 meV lower. The closest fit to one threefold level has a split-off energy of 574 meV. That doesn't count as a value, since levels so far apart may be unrelated, and fit by chance.", "Without the coupling, the conduction edge isn't a threefold level that lies clear of the other bands, so it gets no split-off energy.", "The remaining notes are on the crystal's structure and ground state.", "In r²SCAN+rVV10, a gap as narrow as this crystal's is often half the real one, or less."]}, "run_times": {"this_property": ["r²SCAN single point, 2 runs (18 atoms): 5 s (16 k-points) and 41 s (80 k-points) on 4 vCPUs.", "r²SCAN single point with band energies (18 atoms, 48 k-points, bands at 53 k-points): 13 s on 16 vCPUs (AMD EPYC).", "r²SCAN single point with band energies, 4 runs (18 atoms, 48 k-points): from 35 s (bands at 11 k-points) to 63 s (bands at 7 k-points) on 4 vCPUs (Intel Xeon), summing to 3.0 min.", "r²SCAN+SOC single point with band energies (18 atoms, 24 k-points, with a search for the band edges over many further k-points): 59 s on 16 vCPUs (Intel Xeon).", "Together these used 34 vCPU-minutes."]}}